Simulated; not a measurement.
{"property": "binding energies and charge levels of a defect pair", "host": "zinc-blende CdTe", "formula": "CdTe", "space_group": "F-43m", "defect": "Ag on a site of Cd next to a vacancy of Te", "symbol": "Ag_Cd–v_Te", "method": "The defects' values and the gaps are calculated by DFT, and not measured. The main ones are the hybrid HSE06's, with r²SCAN's beside them where those were obtained. The program is the DFT code, a plane-wave PAW code, at 420 eV, with one mean-value k-point in each supercell. In every functional the cell is held at r²SCAN's lattice, and the host's sites and the distances between them are r²SCAN's. At each charge r²SCAN relaxed many starts in the small cell (sites, bonds made or broken, spins and random moves), and the best of those in the main cell. HSE06 then relaxed the best few at the charges that might be stable, with further starts where a carrier might settle on one atom. Charged cells have Kumagai and Oba's correction (Phys. Rev. B 89, 195205), by our own code, with the static permittivity. Band edges are the perfect crystal's in the same functional, a hybrid's from a coarse mesh plus r²SCAN's change to a fine one, and they aren't shifted to the measured gap. As a check of the size, r²SCAN's lowest structures were relaxed again in the large cell. There is no spin–orbit coupling, dispersion term or vibrational energy. Each run's spin is collinear and fixed. Open shells with no net spin were tried only on dangling bonds in a covalent crystal, or where some moments had turned over by themselves. Holes on separate anions were mostly tried only with parallel spins, so their net spin is undecided.", "known_error": "Against 60 measured levels of pairs, most of them in Si and none a deep one in an oxide, this method's HSE06 missed by 0.09 eV on average and by at most 0.42, so close levels or spins may be in the wrong order, and 14 of the 60 came out metastable or at or beyond a band's edge. Against 18 measured binding energies HSE06 missed by 0.21 eV on average and by at most 0.74, nearly always binding too strongly. Other functionals' values weren't checked against measurements. Levels in wide-gap oxides and nitrides are probably less sure, since they move with the share of exact exchange. The large cell moved about 95% of r²SCAN's levels and bindings by 0.09 eV or less, though it tends to move a layered host's further. Searching 61 defects again, with three times the random moves, found a lower state in HSE06 for 5 of them, by 0.2 to 0.5 eV, and at 7 of 183 stable charges.", "definitions": "The two parts are nearest neighbours of their kinds of site, and an interstitial lies beside its partner or on an atom beside it. A binding energy is the separate parts' energy less the pair's, so it's positive where they attract. At a fixed charge the parts share it in the cheapest way that their counted states allow, which may leave a hole (h⁺) or an electron (e⁻) to the crystal. At a given Fermi level each has its own stable charge, and electrons come and go at that level. A neutral defect is the lowest of its neutral state and its charged ones with their carriers given to the crystal, at the band's edge or self-trapped. Each charge has the lowest sites, shape and spin that were found for it, so a level may join states on unlike sites. Levels are thermodynamic. Stable charges, structures and unlabelled values are HSE06's. A level at or just beyond an edge is of a localised state, and may lie inside the real gap, above all where HSE06's is too narrow. Another functional's values are for the same charges, from its own valence band, and may lie outside its own gap. They're left out where no such state was obtained in it, or its lowest isn't counted. A state isn't counted if a carrier has over 30% of its weight spread on the far half of the atoms, so shallow, hydrogen-like levels are missing, and such a donor or acceptor shows as charged across the gap. Nor is one in which the host breaks down at an extreme charge, by joining its anions with more holes than the parts bring or by further atoms leaving their sites, though most that have a milder charge's shape do count, as do most pairs with v_O at +2. Such states weren't searched in full. A state's energy is its cell's less the perfect cell's, with its electrons exchanged at the valence band's top and no reservoir for its atoms. Its nearest atoms are in Å from its middle. An atom's moment is the spin in its share of the cell, which can be a neighbour's dangling bond's. A small v is a vacancy.", "notes_with_values_in_HSE06_unless_they_name_another_method": [], "band_gap_eV": {"HSE06": 1.51, "r2SCAN": 1.17}, "binding_energies": {"at_fixed_charge": [{"reaction": "Ag_Cd(-1) + v_Te(+2) → Ag_Cd–v_Te(+1)", "binding_eV": {"HSE06": 0.82, "r2SCAN": 0.79, "r2SCAN_in_the_large_cell": 0.79}}, {"reaction": "Ag_Cd(-1) + v_Te(0) → Ag_Cd–v_Te(-1)", "binding_eV": {"HSE06": 0.35, "r2SCAN": 0.39, "r2SCAN_in_the_large_cell": 0.4}}], "by_fermi_level_in_HSE06": [{"fermi_level": "the valence band's top", "reaction": "Ag_Cd(0) + v_Te(+2) + e⁻ → Ag_Cd–v_Te(+1)", "binding_eV": {"HSE06": 0.66}}, {"fermi_level": "mid-gap", "reaction": "Ag_Cd(-1) + v_Te(+2) → Ag_Cd–v_Te(+1)", "binding_eV": {"HSE06": 0.82}}, {"fermi_level": "the conduction band's bottom", "reaction": "Ag_Cd(-1) + v_Te(0) → Ag_Cd–v_Te(-1)", "binding_eV": {"HSE06": 0.35}}], "between_neutral_defects_in_HSE06": {"binding_eV": {"HSE06": 1.41}, "with_their_carriers_in_the_crystal": ["Ag_Cd–v_Te(+1)"]}}, "stable_charges_in_HSE06": [1, -1], "charge_transition_levels": [{"transition": "(+1/-1)", "above_valence_band_eV": {"HSE06": 1.37, "r2SCAN": 0.98, "r2SCAN_in_the_large_cell": 0.98}, "below_conduction_band_in_HSE06_eV": 0.14}], "levels_of_metastable_charges_between": [{"transition": "(0/-1)", "above_valence_band_eV": {"HSE06": 0.85, "r2SCAN": 0.42}, "below_conduction_band_in_HSE06_eV": 0.67}], "parts_alone": {"Ag_Cd": {"stable_charges_in_HSE06": [0, -1], "charge_transition_levels": [{"transition": "(0/-1)", "above_valence_band_eV": {"HSE06": 0.16}, "below_conduction_band_in_HSE06_eV": 1.35}]}, "v_Te": {"stable_charges_in_HSE06": [2, 0], "charge_transition_levels": [{"transition": "(+2/0)", "above_valence_band_eV": {"HSE06": 1.13, "r2SCAN": 0.78, "r2SCAN_in_the_large_cell": 0.78}, "below_conduction_band_in_HSE06_eV": 0.38}], "levels_of_metastable_charges_between": [{"transition": "(+1/0)", "above_valence_band_eV": {"HSE06": 0.62, "r2SCAN": 0.27, "r2SCAN_in_the_large_cell": 0.27}, "below_conduction_band_in_HSE06_eV": 0.89}]}}, "states": [{"method": "HSE06", "charge": 1, "stable_for_fermi_levels_eV": [0.0, 1.37], "net_spin_μB": 0, "structure": "One Ag lies 0.65 Å from a 4-fold site of Cd, with 3 Te at 2.72 Å. A 4-fold site of Te is empty, 3.49 Å from the Ag.", "energy_eV": {"HSE06": 7650.383}, "of_which_Kumagai_Oba_correction_eV": 0.028, "nearest_atoms": ["Ag 1.01 1.01 -1.01", "Te -1.04 2.27 -2.27", "Te 2.27 -1.04 -2.27", "Te 2.27 2.27 1.04", "Cd -3.04 -3.04 -1.06", "Cd 1.07 -3.04 3.04", "Cd -3.04 1.07 3.04"]}, {"method": "HSE06", "charge": 0, "stable_for_fermi_levels_eV": null, "net_spin_μB": 1, "structure": "One Ag lies 0.55 Å from a 4-fold site of Cd, with 3 Te at 2.72 to 2.73 Å. A 4-fold site of Te is empty, 3.38 Å from the Ag. Its largest moments, in μB, are 0.53 on Cd.", "energy_eV": {"HSE06": 7652.275}, "of_which_Kumagai_Oba_correction_eV": 0}, {"method": "HSE06", "charge": -1, "stable_for_fermi_levels_eV": [1.37, 1.51], "net_spin_μB": 0, "structure": "One Ag lies 0.55 Å from a 4-fold site of Cd, with 3 Te at 2.73 Å. A 4-fold site of Te is empty, 3.39 Å from the Ag. Of the host's other atoms, these have drawn together: Cd–Cd from 4.64 to 2.83 Å.", "energy_eV": {"HSE06": 7653.123}, "of_which_Kumagai_Oba_correction_eV": 0.151, "nearest_atoms": ["Ag 0.97 -0.98 0.98", "Cd -2.38 1.97 0.03", "Cd -2.39 -0.03 -1.97", "Te -1.02 -2.30 2.30", "Te 2.31 1.01 2.29", "Te 2.31 -2.29 -1.01", "Cd 0.99 2.95 -2.95"], "next_state_found": {"method": "HSE06", "higher_by_eV": {"HSE06": 0.06}, "net_spin_μB": 0, "structure": "One Ag lies 0.98 Å from a 4-fold site of Cd, with 3 Te at 2.94 to 3.04 Å and 2 Cd at 2.98 Å. A 4-fold site of Te is empty, 1.90 Å from the Ag. Of the host's other atoms, these have drawn together: Cd–Cd from 4.64 to 3.06 Å."}}, {"method": "HSE06", "charge": -2, "stable_for_fermi_levels_eV": null, "net_spin_μB": 1, "structure": "One Ag lies between the sites, with 3 Cd at 2.94 to 3.03 Å and 3 Te at 3.07 to 3.23 Å. A 4-fold site of Te is empty, 1.61 Å from the Ag. A 4-fold site of Cd is empty, 1.24 Å from the Ag. The two empty sites are 2.84 Å apart. Of the host's other atoms, these have drawn together: Cd–Cd from 4.64 to 3.06 Å. Its largest moments, in μB, are 0.26 on Cd.", "energy_eV": {"HSE06": 7655.332}, "of_which_Kumagai_Oba_correction_eV": 0.476}], "search": {"charges_tried": [-3, -2, -1, 0, 1, 2, 3], "r2SCAN_relaxations_in_the_small_cell": 353, "r2SCAN_relaxations_in_the_main_cell": 42, "HSE06_relaxations": 10}, "host_crystal": {"lattice": "relaxed in r²SCAN", "primitive_cell_Å": ["3.2787 -3.2787 0.0000", "-3.2787 0.0000 -3.2787", "3.2787 3.2787 0.0000"], "atoms_Å": ["Cd 0.0000 0.0000 0.0000", "Te 1.6394 -1.6394 -1.6393"], "static_permittivity_in_r2SCAN_xx_yy_zz": [10.7, 10.7, 10.7], "supercells": {"small": {"atoms": 64, "nearest_image_Å": 13.1}, "main": {"atoms": 216, "nearest_image_Å": 19.7, "matrix": [[-3, -6, -3], [-3, 0, 3], [-3, 0, -3]], "k_point": [0.23, -0.23, -0.25]}, "large": {"atoms": 304, "nearest_image_Å": 24.1}}}, "run_times": ["search of many r²SCAN relaxations, four at a time, in the small cell, 12 runs (63 to 64 atoms): 2,228 to 6,130 s each on 16 vCPUs (AMD EPYC).", "r²SCAN relaxation, in the main cell, 44 runs: 7 to 39 s each on one H100.", "HSE06 band edges, in the primitive cell (2 atoms): 16 s on 32 vCPUs (AMD EPYC).", "r²SCAN band edges, in the primitive cell, 2 runs (2 atoms): 8 to 29 s each on 32 vCPUs (AMD EPYC).", "HSE06 relaxation, in the main cell, 11 runs: 29 to 164 s each on one H100.", "r²SCAN relaxation, in the large cell, 3 runs: 12 to 19 s each on one H100."]}